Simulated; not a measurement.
{"formula": "Zn(IO3)(OH)", "space_group": "Cc", "property": "lattice thermal conductivity", "of": {"temperature_K": 300}, "method": {"name": "the phonons' Boltzmann equation by relaxation times, with three-phonon and isotope scattering, and wave-like tunnelling between branches, on forces from r²SCAN+rVV10", "program": "The DFT code and phono3py 4.13, with our own scripts for the force constants", "known_error": "In our tests near 300 K, some in PBEsol, crystals that were too anharmonic for this method or had imaginary modes came out at 0.3 to 4 times the measured value."}, "notes": ["The crystal is taken as perfectly ordered, and any mixing of its elements on one kind of site, as in a solid solution, would usually lower the conductivity, and greatly if their masses differ widely.", "Hydrogen's zero-point motion is large, and its effect on the force constants is left out. An element's sites are numbered in the order in which the structure lists them.", "Wavevectors q are in the reciprocal axes of the conventional cell.", "The values leave out spin–orbit coupling.", "The remaining notes are on the crystal's structure and ground state.", "The gap in r²SCAN+rVV10 is typically 20 to 30% too narrow, by our tests."], "caution": "Some of these results are doubtful; see the notes after them.", "values": {"conductivity_W_per_m_K": null}, "structure": {"cell": {"a": 5.522, "b": 11.221, "c": 6.261, "beta": 96.69}, "sites": [["Zn", "4a", 0, 0.0451, 0], ["H", "4a", 0.2035, 0.4356, 0.7538], ["I", "4a", 0.3845, 0.1808, 0.7186], ["O", "4a", 0.1517, 0.343, 0.406], ["O", "4a", 0.1518, 0.1927, 0.9026], ["O", "4a", 0.3267, 0.0278, 0.6291], ["O", "4a", 0.3799, 0.4301, 0.7813]], "relaxed_in": "r²SCAN+rVV10", "starting_structure": "a calculated one from the Materials Project"}, "ground_state": {"method": "r²SCAN+rVV10", "program": "dft", "energy_above_hull_meV_per_atom": 56, "magnetic_order": "none"}, "notes_on_the_results": {"notes": ["The conductivity isn't settled, since the fitted force constants give imaginary phonons, among them one of 7i cm⁻¹ at q = (0, 2/5, 0) (in the Brillouin zone of Cc), with 39% of its kinetic energy on O (16% on O1), 33% on I and 27% on Zn, which may be the fit's error or a real instability.", "With the imaginary modes simply left out, phono3py gives 0.73 W/(m K) at 300 K, as a mean over directions, with principal values from 0.58 to 0.98. That is by relaxation times and tunnelling, and without four-phonon scattering. It may be far off, and counts as no value. In our test in DFT, five real crystals with modes of up to 110i cm⁻¹ came out at 0.3 to 1.9 times their measured conductivities.", "Its harmonic spectrum, by frozen waves, leaves it unsettled whether any mode is imaginary. The lowest came out at 14i cm⁻¹ at q = (0, 1/2, 0).", "The remaining notes are on the crystal's structure and ground state.", "Another structure of this formula, in space group Cc too but with its atoms arranged differently, lies 6 meV per atom below the crystal."]}, "run_times": {"this_property": ["Drawing of randomly displaced supercells: 2 s on 4 vCPUs (AMD EPYC).", "r²SCAN+rVV10 single point, 128 runs: from 4 s (56 atoms, 4 k-points) to 16 s (70 atoms, 4 k-points) on 16 vCPUs, summing to 19 min.", "r²SCAN+rVV10 single point, 18 runs: from 12 s to 17 s (both of those: 42 atoms, 6 k-points) on 4 vCPUs (AMD EPYC), summing to 4.2 min.", "r²SCAN DFPT permittivity and Born charges with their ground state (14 atoms, 48 k-points, further k-points of its own for the field's response): 12 s on 16 vCPUs (AMD EPYC).", "phono3py, harmonic phonons, after a fit of force constants to given forces (14 atoms, 630 q-points): 3.8 min on 16 vCPUs (AMD EPYC).", "phono3py, phonon Boltzmann transport by relaxation times with three-phonon scattering, after a fit of force constants to given forces (14 atoms, 630 q-points): 6.5 min on 16 vCPUs (AMD EPYC).", "Together these used 8.2 vCPU-hours."]}}